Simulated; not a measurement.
{"title": "Sn dissolved in Ni₃Si", "series": ["Guests in Ni₃Si, between the sites", "Guests in Ni₃Si, on the Ni site", "Guests in Ni₃Si, on the Si site", "Sn in silicides, between the sites", "Sn in silicides, on a metal's site", "Sn in silicides, on a non-metal's site"], "method": "Plane-wave PAW DFT in our DFT code, in a neutral periodic cell of the ideal crystal, of fixed size, at 0 K, with no zero-point energy or spin–orbit coupling. The learned potential PET-MAD-S 1.6 proposed starting structures, and gives none of the values. r²SCAN relaxed them with quicker settings: a 2×2×2 k-mesh, a smearing of 0.2 eV, coarser grids, larger cores for a host's late metals, and plane waves that fade out around 390 eV. r²SCAN's energies are single points at those structures, on a 7×7×7 mesh (interpolated from a coarser one) with that cutoff at 510 eV and a search for lower electronic and magnetic states, and are extrapolated from a smearing of 0.1 eV to none. PBEsol, RPBE and optB86b-vdW gave single points on the coarse mesh, with spin only where r²SCAN has moments and with those structures stretched to each one's own lattice, and take r²SCAN's correction for the mesh.", "definitions": "A solution energy is that of putting one guest atom in the crystal, and is positive where that costs energy. The guest comes from white (β) Sn. A removed host atom goes to a reservoir at either of two limits. Each is where the host meets that pure element (face-centred cubic Ni; diamond-cubic Si) or, if that comes first, where the other element's vacancies cost nothing. Each method has its own limits, which are named as in r²SCAN. These are outer bounds, which ignore antisites, the host's other compounds and any that the guest would form. A relaxation volume is by how much the defect would swell a free crystal, from the cell's pressure. The strain energy is roughly what that swelling would take off the solution energy, and hasn't been taken off. A route's highest saddle includes the making of any vacancy, and so is its activation energy in equilibrium, along its easiest direction. Routes and sites that aren't listed aren't compared, and may be lower.", "known_errors": "These solution energies haven't been checked against measurements. Interstitials' barriers in compounds haven't been checked against measurements. In compounds, activation energies were on average 51% off the measured ones, and 9 of 10 were too high. That misses our mark for the values. In tests, a final mesh 1.6 times as dense moved 9 solution energies by 0.03 eV on average (0.9% of their size, and 0.06 eV at most). Cells of twice the size moved 15 solution energies by 0.05 eV on average (1.4% of their size, and 0.19 eV at most). VASP in our DFT code's place moved 9 solution energies by 0.01 eV on average (0.3% of their size, and 0.03 eV at most).", "doubts": ["Some of these results are doubtful; see the notes after them."], "host": {"name": "Ni₃Si", "structure": "Cu₃Au type", "space_group": "Pm-3m (221)", "r²SCAN lattice constants, Å": [3.464, 3.464, 3.464], "r²SCAN bulk modulus, GPa": 240, "supercell": "108 sites, at least 10.39 Å from their images", "formation energy, eV per atom": {"r²SCAN": -0.43, "PBEsol": -0.53, "RPBE": -0.43, "optB86b-vdW": -0.45}, "r²SCAN mean Bader charges, e": {"Ni": -0.16, "Si": 0.47}, "r²SCAN chemical potentials, in eV from the pure elements'": {"Ni-rich": {"Ni": 0.0, "Si": -1.74}, "Si-rich": {"Ni": -0.58, "Si": 0.0}}}, "sites": {"on the Ni site": {"solution energy, eV": {"against pure Ni": {"r²SCAN": 1.97, "PBEsol": 1.89, "RPBE": 1.81, "optB86b-vdW": 1.85}, "Ni-rich": {"r²SCAN": 1.97, "PBEsol": 1.89, "RPBE": 1.81, "optB86b-vdW": 1.85}, "Si-rich": {"r²SCAN": 1.39, "PBEsol": 1.18, "RPBE": 1.24, "optB86b-vdW": 1.24}}, "agreement": "r²SCAN, PBEsol, RPBE and optB86b-vdW put its value against pure Ni from 1.81 to 1.97 eV, a spread of 8% of r²SCAN's value.", "in r²SCAN": {"guest's nearest atoms' distances, Å": {"Ni": [2.49, 2.49, 2.49, 2.49, 2.49, 2.49, 2.49, 2.49], "Si": [2.69, 2.69, 2.69, 2.69]}, "guest's Bader charge, e": 0.52, "guest's Bader volume, Å³": 13.7, "guest's moment, μB": 0.0, "relaxation volume, Å³": 11.4, "those distances in the perfect crystal, Å": {"Si": [2.45, 2.45, 2.45, 2.45], "Ni": [2.45, 2.45, 2.45, 2.45, 2.45, 2.45, 2.45, 2.45]}, "guest's distance from the site, Å": 0.0, "largest move of a host atom, Å": 0.24, "strain energy of the fixed cell, eV": 0.09, "atoms around the guest (x y z from it, Å)": "Ni 0.00 1.77 -1.76; Ni -1.77 0.00 1.76; Ni -1.77 0.00 -1.76; Ni 0.00 -1.77 -1.76; Ni 0.00 1.77 1.76; Ni 0.00 -1.77 1.76; Ni 1.77 0.00 1.76; Ni 1.77 0.00 -1.76; Si -1.91 1.91 0.00; Si -1.91 -1.91 0.00; Si 1.91 1.90 0.00; Si 1.91 -1.91 0.00; Ni -3.46 0.00 0.00; Ni 0.00 3.46 0.00; Ni 3.46 0.00 0.00; Ni 0.00 -3.46 0.00; Ni 0.00 0.00 3.46; Ni 0.00 0.00 -3.46"}}, "on the Si site": {"solution energy, eV": {"against pure Si": {"r²SCAN": 1.6, "PBEsol": 1.7, "RPBE": 1.46, "optB86b-vdW": 1.48}, "Ni-rich": {"r²SCAN": -0.14, "PBEsol": -0.41, "RPBE": -0.24, "optB86b-vdW": -0.33}, "Si-rich": {"r²SCAN": 1.6, "PBEsol": 1.7, "RPBE": 1.46, "optB86b-vdW": 1.48}}, "agreement": "r²SCAN, PBEsol, RPBE and optB86b-vdW put its value against pure Si from 1.46 to 1.70 eV, a spread of 15% of r²SCAN's value.", "in r²SCAN": {"guest's nearest atoms' distances, Å": {"Ni": [2.54, 2.54, 2.54, 2.54, 2.54, 2.54, 2.54, 2.54, 2.54, 2.54, 2.54, 2.54]}, "guest's Bader charge, e": 0.65, "guest's Bader volume, Å³": 13.5, "guest's moment, μB": -0.01, "relaxation volume, Å³": 8.8, "those distances in the perfect crystal, Å": {"Ni": [2.45, 2.45, 2.45, 2.45, 2.45, 2.45, 2.45, 2.45, 2.45, 2.45, 2.45, 2.45]}, "guest's distance from the site, Å": 0.0, "largest move of a host atom, Å": 0.09, "strain energy of the fixed cell, eV": 0.05, "atoms around the guest (x y z from it, Å)": "Ni 0.00 -1.79 1.80; Ni -1.80 -1.79 0.00; Ni -1.80 0.00 1.79; Ni 1.80 -1.79 0.00; Ni 0.00 -1.79 -1.80; Ni -1.79 1.80 0.00; Ni 1.80 0.00 1.79; Ni 0.00 1.80 1.79; Ni -1.79 0.00 -1.80; Ni 1.80 0.00 -1.80; Ni 0.00 1.80 -1.80; Ni 1.80 1.80 0.00; Si 0.00 -3.46 0.00; Si 0.00 0.00 3.46; Si -3.46 0.00 0.00; Si 3.46 0.00 0.00; Si 0.00 0.00 -3.47; Si 0.00 3.47 0.00"}}, "added, as an interstitial": {"solution energy, eV": {"r²SCAN": 5.28, "PBEsol": 5.12, "RPBE": 4.59, "optB86b-vdW": 4.77}, "agreement": "r²SCAN, PBEsol, RPBE and optB86b-vdW put it from 4.59 to 5.28 eV, a spread of 13% of r²SCAN's value.", "in r²SCAN": {"form": "The guest is on a site of Ni, 0.1 Å from its centre. Empty or shared site: Ni (2.3 Å from the guest). An atom of Ni (2.6 Å from the guest) lies off the sites, 2.07 Å from an atom of Ni. An atom of Ni (2.6 Å from the guest) lies off the sites, 2.07 Å from an atom of Ni.", "guest's nearest atoms' distances, Å": {"Ni": [2.53, 2.53, 2.53, 2.53, 2.54, 2.54, 2.55, 2.56, 2.56], "Si": [2.73, 2.73, 2.74, 2.74]}, "guest's Bader charge, e": 0.68, "guest's Bader volume, Å³": 13.6, "guest's moment, μB": 0.0, "relaxation volume, Å³": 29.3, "atoms around the guest (x y z from it, Å)": "Ni 1.86 0.00 -1.72; Ni -1.68 0.00 1.90; Ni -1.67 1.87 0.39; Ni -1.67 -1.87 0.39; Ni 1.82 1.77 0.04; Ni 1.82 -1.77 0.04; Ni 1.80 0.00 1.80; Ni -1.63 -1.03 -1.68; Ni -1.63 1.03 -1.68; Si 0.09 1.90 1.97; Si 0.08 -1.90 1.97; Si 0.29 -2.01 -1.85; Si 0.29 2.01 -1.85; Ni -3.32 0.00 0.00; Ni 0.04 0.00 -3.36; Ni 0.10 3.49 0.07; Ni 0.10 -3.50 0.07", "strain energy of the fixed cell, eV": 0.57}}}, "compared": {"Ni-rich": {"lowest of these sites": {"r²SCAN": "Si site", "PBEsol": "Si site", "RPBE": "Si site", "optB86b-vdW": "Si site"}, "each route's highest saddle over the guest on its lowest site, eV": {"as an interstitial": {"r²SCAN": 7.31, "PBEsol": 7.39, "RPBE": 6.41, "optB86b-vdW": 6.79}, "by Ni vacancies": {"r²SCAN": 4.4, "PBEsol": 4.72, "RPBE": 4.02, "optB86b-vdW": 4.34}}, "lowest of these routes": {"r²SCAN": "by Ni vacancies", "PBEsol": "by Ni vacancies", "RPBE": "by Ni vacancies", "optB86b-vdW": "by Ni vacancies"}}, "Si-rich": {"lowest of these sites": {"r²SCAN": "Ni site", "PBEsol": "Ni site", "RPBE": "Ni site", "optB86b-vdW": "Ni site"}, "each route's highest saddle over the guest on its lowest site, eV": {"as an interstitial": {"PBEsol": 5.79, "RPBE": 4.93, "optB86b-vdW": 5.22}, "by Ni vacancies": {"PBEsol": 1.72, "RPBE": 1.4, "optB86b-vdW": 1.57}}, "lowest of these routes": {"r²SCAN": "by Ni vacancies", "PBEsol": "by Ni vacancies", "RPBE": "by Ni vacancies", "optB86b-vdW": "by Ni vacancies"}}}, "notes_on_the_results": {"doubts": ["With the quicker settings r²SCAN also found a structure 0.76 eV under the lowest interstitial, in which the defect has come apart or disordered the host. It isn't counted.", "The route as an interstitial has doubts, which its own record lists.", "The route by Ni vacancies has doubts, which its own record lists."]}, "run_times": ["r²SCAN relaxation of the perfect supercell, in our DFT code (108 atoms): 38 s on 16 vCPUs (AMD EPYC).", "r²SCAN single points at the full cutoff, on the fine mesh with a search for lower electronic states, and on the coarse mesh, in our DFT code, 5 runs (108 to 109 atoms): 40 to 80 s each on one H100.", "single points in PBEsol, RPBE, optB86b-vdW, in our DFT code, 4 runs (108 to 109 atoms): 15 to 35 s each on one H100.", "relaxations of a reference crystal or molecule in each functional, in our DFT code, 8 runs (1 to 8 atoms): 6 to 29 s each on 8 vCPUs (AMD EPYC).", "a search for single sites' forms with the learned potential PET-MAD-S 1.6, which only proposes structures, 2 runs (108 atoms): 110 to 123 s each on 4 vCPUs (AMD EPYC).", "r²SCAN relaxations of one site, in our DFT code, 2 runs (108 atoms): 46 to 61 s each on 8 vCPUs (AMD EPYC 9755).", "a search for forms and paths with the learned potential PET-MAD-S 1.6, which only proposes structures (109 atoms): 3,072 s on 8 vCPUs (Intel Xeon).", "a stretch of the search for the lowest path, which is many r²SCAN relaxations and elastic bands, in our DFT code (109 atoms): 318 s on one H100."]}